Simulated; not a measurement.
{"formula": "Sr3FeGe2O9", "space_group": "P-3m1", "property": "optical response and colour of a metal", "method": {"name": "r²SCAN+U (U = 2.5 eV on Fe)", "program": "dft", "known_error": "In our tests on 21 metals, its reflectance near 633 nm missed the measured one by 4 percentage points in the median, but by 19 to 28 in copper, TiN and AuAl₂, and in an earlier test by 38 in VN."}, "notes": ["The spectrum is that of independent particles, without local fields or spin–orbit coupling. The free electrons' damping isn't calculated, but taken as 0.1 eV. The transitions between bands are smeared by 0.1 eV, and their lifetimes, which would smooth peaks and dips, are left out.", "A reflectance is a flat surface's at normal incidence, and the colour is that of its mirror reflection in daylight. They and ε are means over polarisations. The film is free-standing and has that mean ε, and the sunlight is AM1.5G. The sphere is far smaller than the wavelength, and a value for a range is a mean over photon energy. The dip is the lowest clear local minimum from 390 to 750 nm, and its place is only rough.", "These are the figures of the magnetic order that is given, and can change much with that order. The plasma energy and colour can be far off if the moments are false.", "The lowest plasmon is taken as the first energy at which ε₁ rises through zero with an ε₂ under 2, or under 5 if that zero is sharp. The strongest peak of energy loss can lie far higher.", "The remaining notes are on the crystal's structure and ground state.", "r²SCAN+U can choose the wrong magnetic order, or give one to a crystal that really has none."], "caution": "The crystal's structure or ground state is in some doubt; see the notes after the results.", "structure": {"cell": {"a": 5.41, "c": 6.653}, "sites": [["Sr", "1a", 0, 0, 0], ["Sr", "2d", "1/3", "2/3", 0.3365], ["Fe", "1b", 0, 0, 0.5], ["Ge", "2d", "1/3", "2/3", 0.8369], ["O", "3e", 0.5, 0, 0], ["O", "6i", 0.1699, 0.8301, 0.6697]], "relaxed_in": "r²SCAN+U (U = 2.5 eV on Fe)", "starting_structure": "a calculated one from the Alexandria database"}, "values": {"unscreened_plasma_energy_of_free_electrons_eV": 1.5, "least_unscreened_plasma_energy_over_polarisations_eV": 0.96, "polarisation_of_plasmon_and_onset": "across c", "lowest_plasmon_eV": 1.48, "interband_onset_eV": null, "width_of_clear_window_above_plasmon_eV": 0.0, "reflectance_percent": {"450 nm": 15, "550 nm": 10, "633 nm": 8, "650 nm": 8}, "permittivity_at_633_nm": {"ε1": 2.9, "ε2": 1.0}, "dip_in_reflectance": {"wavelength_nm": 700, "reflectance_percent": 6}, "interband_ε2": {"0.5 eV": 24, "0.75 eV": 5.2, "1 eV": 6.9, "1.25 eV": 3.0, "1.5 eV": 1.7, "2 eV": 1.1, "3 eV": 2.8, "5 eV": 1.1}, "colour_CIELAB": {"L*": 38, "a*": 0, "b*": -14, "C*": 14}, "sunlight_absorbed_by_an_opaque_piece_percent": 79, "daylight_through_a_10_nm_film_percent": 89, "width_of_hyperbolic_range_eV": 0.06, "absorption_of_a_small_sphere_in_water_um2_per_um3": {"400 to 700 nm": 6.7, "700 to 1350 nm": 16}, "mean_interband_ε2_from_800_to_2500_nm": 5.9}, "ground_state": {"method": "r²SCAN+U", "program": "dft", "energy_above_hull_meV_per_atom": 73, "magnetic_order": "ferromagnetic"}, "notes_on_the_results": {"notes": ["The free electrons' plasma energy is 1.50 eV (1.7 across c and 1.0 along c). The plasmon is given for light polarised across c, where the crystal conducts best. That polarisation's ε₁ first rises through zero at 0.27 eV, but with an ε₂ of 36 that is too damped to count as a plasmon. The lowest zero that is sharp, or has little loss, is the plasmon at 1.48 eV. By axis, the lowest plasmons are: 1.48 eV (a zero at 0.27 eV is too damped) across c and none under 8 eV (a zero at 0.25 eV is too damped) along c.", "Up to 8 eV, the mean ε₂ of the transitions between bands has local peaks of 32 at 0.4 eV, 3.1 at 3.2 eV and 1.8 at 6.0 eV. For light polarised across c, the ε₂ of the transitions between bands is already over 1 at 0.3 eV, the lowest energy that is looked at, so no onset is given. But it falls under 1 higher up. Counting only energies below 5 eV, it stays there longest from 2.13 eV, and that stretch ends at 2.40 eV. It is over 1 at the plasmon, so no clear window, in which it would stay under 1, opens there.", "At 633 nm, depending on the polarisation, it reflects 7% across c and 11% along c, a contrast of 4 points.", "Between 0.5 and 5 eV, a small sphere of it in water absorbs with its most prominent peak at 1.20 eV, where its cross-section for each volume is 26 μm² per μm³ and ε is −1.7 + 3.5i for the polarisation that absorbs most. The sphere's plasmon needs ε₁ near −3.5 and a small ε₂.", "From 0.71 eV to 0.77 eV the crystal is hyperbolic: ε₁ is negative for one polarisation and positive for another, and in both larger in size than ε₂. The loss matters least at 0.73 eV, where ε is −8.3 + 6.9i across c and 4.6 + 3.7i along c. Its lower end is set by the positive ε₁, and just beyond it ε is 3.7 + 3.8i along c. Its upper end is set by the negative ε₁, and just beyond it ε is −6.1 + 6.3i across c.", "The remaining notes are on the crystal's structure and ground state.", "The ground state's Fermi level lies about 0.4 eV below a gap of about 1.7 eV, with 1 hole between them for every 15 atoms.", "The crystal comes out as a metal with its U, which suits insulators: a U favours moments, and an order of charges or orbitals that would open a gap can be missed."]}, "run_times": {"this_property": ["r²SCAN+U single point with independent-particle optics (15 atoms, 486 k-points, 143 bands, k·p interpolation between the k-points, spin-polarised): 65 s on 16 vCPUs (AMD EPYC)."]}}